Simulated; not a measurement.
{"series": "On MgCl₂(10-14), one Mg atom takes one OH after another", "what_changes": "their number", "about": "These values are gathered from the members' own records, and the series may have further members that aren't given here. A pair of members is compared in the methods that have both. The methods disagree on it if two put it in opposite orders, each by more than any stated margin, and it's otherwise too close to tell if one is within that margin. Signs are counted likewise. A percentage is null where the mean size is within the margin. Agreement between methods doesn't show that they're right.", "quantities": [{"quantity": "the energy to take up the last ligand from its acid, in eV", "methods_and_checks": ["A model of a step in thermal atomic layer etching. Materials and reagents are varied systematically, so this pair needn't be a known or workable etch. Each value is the energy of its equation's right side less the left, so a large positive one is a very unfavourable step. What isn't in square brackets is a gas. Each gas is the one written molecule, though some would condense or form dimers, as those of Al and Ga do strongly. Plane-wave PAW DFT, with no zero-point terms. Learned potentials proposed the structures, r²SCAN+rVV10 converged them, and any other method is a single point on those. RPBE has no dispersion term, so can put a state that dispersion binds, as it does a large adsorbed molecule, far too high. This sort missed our check against the temperatures at which chlorosilanes and TiCl₄ begin to etch fluoride powders, which tests only an order. Over 17 cases, the energy of an atom's whole removal from one flat face in r²SCAN+rVV10 put 28 of 38 like pairs (74%) in the measured order, where the mark was 75% and chance gives 50%. Those cases rest on seven slabs, and no other ligand or sort of surface was tested. With two or more ligands on the atom, one search alone can miss a far lower form. "], "members": [{"member": "1", "note": "[surface] + H₂O → [Mg with 1 OH] + HCl. With 1 OH, 1 OH lies under the surface, and no way there was calculated. So that state's energy isn't that of binding on top.", "r²SCAN+rVV10": 0.0, "HSE06-D3(BJ)": 0.13, "rev-vdW-DF2": -0.01, "RPBE": -0.01, "ωB97M-V": 0.03}, {"member": "2", "note": "[Mg with 1 OH] + H₂O → [Mg with 2 OH] + HCl. With 1 OH, 1 OH lies under the surface, and no way there was calculated. So that state's energy isn't that of binding on top. With 2 OH, 1 OH lies under the surface, and no way there was calculated. So that state's energy isn't that of binding on top.", "r²SCAN+rVV10": 0.16, "HSE06-D3(BJ)": 0.28, "rev-vdW-DF2": 0.13, "RPBE": 0.07, "ωB97M-V": 0.19}], "agreement": {"margin": 0.03, "all methods but RPBE": {"on_each_member's_sign": {"agree": 1, "disagree": 0, "too_close_to_tell": 1}, "on_each_pair's_order": {"agree": 1, "disagree": 0}}, "all methods": {"on_each_member's_sign": {"agree": 1, "disagree": 0, "too_close_to_tell": 1}, "on_each_pair's_order": {"agree": 1, "disagree": 0}}, "HSE06-D3(BJ) against r²SCAN+rVV10": {"on_each_member's_sign": {"agree": 1, "disagree": 0, "too_close_to_tell": 1}, "on_each_pair's_order": {"agree": 1, "disagree": 0}, "mean_difference": 0.125, "mean_absolute_difference_as_percent_of_the_mean_size": 156.2, "mean_absolute_difference_in_changes_between_members_as_percent_of_their_mean_size": 6.2}, "rev-vdW-DF2 against r²SCAN+rVV10": {"on_each_member's_sign": {"agree": 1, "disagree": 0, "too_close_to_tell": 1}, "on_each_pair's_order": {"agree": 1, "disagree": 0}, "mean_difference": -0.02, "mean_absolute_difference_as_percent_of_the_mean_size": 25.0, "mean_absolute_difference_in_changes_between_members_as_percent_of_their_mean_size": 12.5}, "ωB97M-V against r²SCAN+rVV10": {"on_each_member's_sign": {"agree": 1, "disagree": 0, "too_close_to_tell": 1}, "on_each_pair's_order": {"agree": 1, "disagree": 0}, "mean_difference": 0.03, "mean_absolute_difference_as_percent_of_the_mean_size": 37.5, "mean_absolute_difference_in_changes_between_members_as_percent_of_their_mean_size": 0.0}, "RPBE against r²SCAN+rVV10": {"on_each_member's_sign": {"agree": 1, "disagree": 0, "too_close_to_tell": 1}, "on_each_pair's_order": {"agree": 1, "disagree": 0}, "mean_difference": -0.05, "mean_absolute_difference_as_percent_of_the_mean_size": 62.5, "mean_absolute_difference_in_changes_between_members_as_percent_of_their_mean_size": 50.0}}}, {"quantity": "the energy for the atom to leave with its ligands, in eV", "methods_and_checks": ["A model of a step in thermal atomic layer etching. Materials and reagents are varied systematically, so this pair needn't be a known or workable etch. Each value is the energy of its equation's right side less the left, so a large positive one is a very unfavourable step. What isn't in square brackets is a gas. Each gas is the one written molecule, though some would condense or form dimers, as those of Al and Ga do strongly. Plane-wave PAW DFT, with no zero-point terms. Learned potentials proposed the structures, r²SCAN+rVV10 converged them, and any other method is a single point on those. RPBE has no dispersion term, so can put a state that dispersion binds, as it does a large adsorbed molecule, far too high. This sort missed our check against the temperatures at which chlorosilanes and TiCl₄ begin to etch fluoride powders, which tests only an order. Over 17 cases, the energy of an atom's whole removal from one flat face in r²SCAN+rVV10 put 28 of 38 like pairs (74%) in the measured order, where the mark was 75% and chance gives 50%. Those cases rest on seven slabs, and no other ligand or sort of surface was tested. With two or more ligands on the atom, one search alone can miss a far lower form. "], "members": [{"member": "1", "note": "[Mg with 1 OH] → [vacancy] + MgCl(OH). With 1 OH, 1 OH lies under the surface, and no way there was calculated. So that state's energy isn't that of binding on top.", "r²SCAN+rVV10": 4.24, "HSE06-D3(BJ)": 4.26, "rev-vdW-DF2": 3.87, "RPBE": 2.85, "ωB97M-V": 4.2}, {"member": "2", "note": "[Mg with 2 OH] → [vacancy] + Mg(OH)₂. With 2 OH, 1 OH lies under the surface, and no way there was calculated. So that state's energy isn't that of binding on top.", "r²SCAN+rVV10": 4.99, "HSE06-D3(BJ)": 4.92, "rev-vdW-DF2": 4.58, "RPBE": 3.68, "ωB97M-V": 4.9}], "agreement": {"margin": 0.03, "all methods but RPBE": {"on_each_member's_sign": {"agree": 2, "disagree": 0}, "on_each_pair's_order": {"agree": 1, "disagree": 0}}, "all methods": {"on_each_member's_sign": {"agree": 2, "disagree": 0}, "on_each_pair's_order": {"agree": 1, "disagree": 0}}, "HSE06-D3(BJ) against r²SCAN+rVV10": {"on_each_member's_sign": {"agree": 2, "disagree": 0}, "on_each_pair's_order": {"agree": 1, "disagree": 0}, "mean_difference": -0.025, "mean_absolute_difference_as_percent_of_the_mean_size": 1.0, "mean_absolute_difference_in_changes_between_members_as_percent_of_their_mean_size": 12.0}, "rev-vdW-DF2 against r²SCAN+rVV10": {"on_each_member's_sign": {"agree": 2, "disagree": 0}, "on_each_pair's_order": {"agree": 1, "disagree": 0}, "mean_difference": -0.39, "mean_absolute_difference_as_percent_of_the_mean_size": 8.5, "mean_absolute_difference_in_changes_between_members_as_percent_of_their_mean_size": 5.3}, "ωB97M-V against r²SCAN+rVV10": {"on_each_member's_sign": {"agree": 2, "disagree": 0}, "on_each_pair's_order": {"agree": 1, "disagree": 0}, "mean_difference": -0.065, "mean_absolute_difference_as_percent_of_the_mean_size": 1.4, "mean_absolute_difference_in_changes_between_members_as_percent_of_their_mean_size": 6.7}, "RPBE against r²SCAN+rVV10": {"on_each_member's_sign": {"agree": 2, "disagree": 0}, "on_each_pair's_order": {"agree": 1, "disagree": 0}, "mean_difference": -1.35, "mean_absolute_difference_as_percent_of_the_mean_size": 29.3, "mean_absolute_difference_in_changes_between_members_as_percent_of_their_mean_size": 10.7}}}, {"quantity": "the energy of the whole removal from this site, in eV", "methods_and_checks": ["A model of a step in thermal atomic layer etching. Materials and reagents are varied systematically, so this pair needn't be a known or workable etch. Each value is the energy of its equation's right side less the left, so a large positive one is a very unfavourable step. What isn't in square brackets is a gas. Each gas is the one written molecule, though some would condense or form dimers, as those of Al and Ga do strongly. Plane-wave PAW DFT, with no zero-point terms. Learned potentials proposed the structures, r²SCAN+rVV10 converged them, and any other method is a single point on those. RPBE has no dispersion term, so can put a state that dispersion binds, as it does a large adsorbed molecule, far too high. This sort missed our check against the temperatures at which chlorosilanes and TiCl₄ begin to etch fluoride powders, which tests only an order. Over 17 cases, the energy of an atom's whole removal from one flat face in r²SCAN+rVV10 put 28 of 38 like pairs (74%) in the measured order, where the mark was 75% and chance gives 50%. Those cases rest on seven slabs, and no other ligand or sort of surface was tested. With two or more ligands on the atom, one search alone can miss a far lower form. "], "members": [{"member": "1", "note": "[surface] + H₂O → [vacancy] + MgCl(OH) + HCl.", "r²SCAN+rVV10": 4.24, "HSE06-D3(BJ)": 4.38, "rev-vdW-DF2": 3.86, "RPBE": 2.84, "ωB97M-V": 4.23}, {"member": "2", "note": "[surface] + 2 H₂O → [vacancy] + Mg(OH)₂ + 2 HCl.", "r²SCAN+rVV10": 5.15, "HSE06-D3(BJ)": 5.33, "rev-vdW-DF2": 4.7, "RPBE": 3.74, "ωB97M-V": 5.13}], "agreement": {"margin": 0.03, "all methods but RPBE": {"on_each_member's_sign": {"agree": 2, "disagree": 0}, "on_each_pair's_order": {"agree": 1, "disagree": 0}}, "all methods": {"on_each_member's_sign": {"agree": 2, "disagree": 0}, "on_each_pair's_order": {"agree": 1, "disagree": 0}}, "HSE06-D3(BJ) against r²SCAN+rVV10": {"on_each_member's_sign": {"agree": 2, "disagree": 0}, "on_each_pair's_order": {"agree": 1, "disagree": 0}, "mean_difference": 0.16, "mean_absolute_difference_as_percent_of_the_mean_size": 3.4, "mean_absolute_difference_in_changes_between_members_as_percent_of_their_mean_size": 4.4}, "rev-vdW-DF2 against r²SCAN+rVV10": {"on_each_member's_sign": {"agree": 2, "disagree": 0}, "on_each_pair's_order": {"agree": 1, "disagree": 0}, "mean_difference": -0.415, "mean_absolute_difference_as_percent_of_the_mean_size": 8.8, "mean_absolute_difference_in_changes_between_members_as_percent_of_their_mean_size": 7.7}, "ωB97M-V against r²SCAN+rVV10": {"on_each_member's_sign": {"agree": 2, "disagree": 0}, "on_each_pair's_order": {"agree": 1, "disagree": 0}, "mean_difference": -0.015, "mean_absolute_difference_as_percent_of_the_mean_size": 0.3, "mean_absolute_difference_in_changes_between_members_as_percent_of_their_mean_size": 1.1}, "RPBE against r²SCAN+rVV10": {"on_each_member's_sign": {"agree": 2, "disagree": 0}, "on_each_pair's_order": {"agree": 1, "disagree": 0}, "mean_difference": -1.41, "mean_absolute_difference_as_percent_of_the_mean_size": 29.9, "mean_absolute_difference_in_changes_between_members_as_percent_of_their_mean_size": 1.1}}}, {"quantity": "the energy of the whole removal from the bulk crystal, in eV", "methods_and_checks": ["A model of a step in thermal atomic layer etching. Materials and reagents are varied systematically, so this pair needn't be a known or workable etch. Each value is the energy of its equation's right side less the left, so a large positive one is a very unfavourable step. What isn't in square brackets is a gas. Each gas is the one written molecule, though some would condense or form dimers, as those of Al and Ga do strongly. Plane-wave PAW DFT, with no zero-point terms. Learned potentials proposed the structures, r²SCAN+rVV10 converged them, and any other method is a single point on those. RPBE has no dispersion term, so can put a state that dispersion binds, as it does a large adsorbed molecule, far too high. This sort missed our check against the temperatures at which chlorosilanes and TiCl₄ begin to etch fluoride powders, which tests only an order. Over 17 cases, the energy of an atom's whole removal from one flat face in r²SCAN+rVV10 put 28 of 38 like pairs (74%) in the measured order, where the mark was 75% and chance gives 50%. Those cases rest on seven slabs, and no other ligand or sort of surface was tested. With two or more ligands on the atom, one search alone can miss a far lower form. "], "members": [{"member": "1", "note": "[Mg's share of the crystal] + H₂O → MgCl(OH) + HCl.", "r²SCAN+rVV10": 3.57, "HSE06-D3(BJ)": 3.69, "rev-vdW-DF2": 3.21, "RPBE": 2.38, "ωB97M-V": 3.54}, {"member": "2", "note": "[Mg's share of the crystal] + 2 H₂O → Mg(OH)₂ + 2 HCl.", "r²SCAN+rVV10": 4.48, "HSE06-D3(BJ)": 4.64, "rev-vdW-DF2": 4.05, "RPBE": 3.28, "ωB97M-V": 4.44}], "agreement": {"margin": 0.03, "all methods but RPBE": {"on_each_member's_sign": {"agree": 2, "disagree": 0}, "on_each_pair's_order": {"agree": 1, "disagree": 0}}, "all methods": {"on_each_member's_sign": {"agree": 2, "disagree": 0}, "on_each_pair's_order": {"agree": 1, "disagree": 0}}, "HSE06-D3(BJ) against r²SCAN+rVV10": {"on_each_member's_sign": {"agree": 2, "disagree": 0}, "on_each_pair's_order": {"agree": 1, "disagree": 0}, "mean_difference": 0.14, "mean_absolute_difference_as_percent_of_the_mean_size": 3.5, "mean_absolute_difference_in_changes_between_members_as_percent_of_their_mean_size": 4.4}, "rev-vdW-DF2 against r²SCAN+rVV10": {"on_each_member's_sign": {"agree": 2, "disagree": 0}, "on_each_pair's_order": {"agree": 1, "disagree": 0}, "mean_difference": -0.395, "mean_absolute_difference_as_percent_of_the_mean_size": 9.8, "mean_absolute_difference_in_changes_between_members_as_percent_of_their_mean_size": 7.7}, "ωB97M-V against r²SCAN+rVV10": {"on_each_member's_sign": {"agree": 2, "disagree": 0}, "on_each_pair's_order": {"agree": 1, "disagree": 0}, "mean_difference": -0.035, "mean_absolute_difference_as_percent_of_the_mean_size": 0.9, "mean_absolute_difference_in_changes_between_members_as_percent_of_their_mean_size": 1.1}, "RPBE against r²SCAN+rVV10": {"on_each_member's_sign": {"agree": 2, "disagree": 0}, "on_each_pair's_order": {"agree": 1, "disagree": 0}, "mean_difference": -1.2, "mean_absolute_difference_as_percent_of_the_mean_size": 29.7, "mean_absolute_difference_in_changes_between_members_as_percent_of_their_mean_size": 1.1}}}]}